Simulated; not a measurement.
{"formula": "Cd2InBi5", "space_group": "Cm", "property": "Bader charges", "method": {"name": "r²SCAN+rVV10, with Bader's analysis of the density", "program": "our DFT code", "known_error": "In our tests on over 100 crystals, our DFT code's and VASP's mean charges of an element differed by 0.01 e in the median, and by about 0.3 e at most, in perchlorates, where our DFT code's match a calculation with all the electrons."}, "notes": ["Sites are numbered by element in the order of the structure's list, and are given only where an element's atoms differ by 0.05 e or more.", "A Bader charge is not an oxidation state: in a salt it's usually smaller, and in an alloy it also counts how the atoms share the space.", "Our own script averages the atoms' charges, and gives any maximum of the density on a bond between two like atoms of a non-metal or metalloid to those atoms.", "Electrons between the atoms, as in an electride, count as an atom's unless the density has a maximum there.", "The values leave out spin–orbit coupling."], "values": {"mean_charges_e": {"Cd": 0.13, "In": 0.2, "Bi": -0.09}, "charges_of_unlike_sites_e": {"Bi1": -0.14, "Bi2": -0.06, "Bi3": -0.1}, "mean_basin_volumes_Å3": {"Cd": 23.4, "In": 26.3, "Bi": 32.7}}, "structure": {"cell": {"a": 9.249, "b": 9.614, "c": 7.018, "beta": 130.67}, "sites": [["Cd", "2a", 0, 0, 0], ["Cd", "2a", 0.3493, 0, 0.5149], ["In", "2a", -0.0027, 0, 0.5293], ["Bi", "2a", 0.3997, 0, 0.1251], ["Bi", "4b", 0.1781, 0.3301, 0.9829], ["Bi", "4b", 0.219, 0.2859, 0.5695]], "relaxed_in": "r²SCAN+rVV10", "starting_structure": "a calculated one from the Alexandria database"}, "ground_state": {"method": "r²SCAN+rVV10", "program": "our DFT code", "energy_above_hull_meV_per_atom": 105, "magnetic_order": "none"}, "run_times": {"this_property": ["Our DFT code, r²SCAN+rVV10 single point with Bader charges (8 atoms, 392 k-points): 24 s on 16 vCPUs (AMD EPYC)."]}}